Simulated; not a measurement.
{"formula": "Sn2Sb2Te5", "space_group": "P-3m1", "property": "orbital make-up of the electronic states", "method": {"name": "r²SCAN+rVV10, with Löwdin's projections of the states", "program": "our DFT code", "known_error": "In our tests on 61 crystals, our DFT code and VASP agreed within 0.05 eV on a centre and 1 point on a share nine times in ten, but another choice of orbitals often changes a share by 10 to 60% of itself, and typically moves a centre by 0.1 eV, or by 0.3 for an early metal's d and 0.7 for a metal's p."}, "notes": ["Our DFT code projects the states on free atoms' orbitals, made orthogonal by Löwdin's method, and our own script averages over energy, so counts and shares are approximate.", "A shell's centre is the mean energy of the middle 80% of its filled states, over all its element's atoms, and its marks are the means around their 10% and 90% points. Its count includes its share of the bonds, so a formally empty shell has one too.", "Energies are from the valence-band top, and states are counted down to −17 eV. A shell may have gaps between its marks, so its centre is a mean and needn't be a level. Weight in a distant band can pull a mark far out, and the centre too.", "The shares of the highest filled and the lowest empty state are means over any states that are degenerate with them. Those within 0.3 eV can differ, since a flatter band nearby can outweigh that state.", "The rest of the states lies in shells that aren't named, such as most elements' outer s, or in no orbital, as between the atoms.", "These states are calculated without spin–orbit coupling, which would split Sb 5p, Sn 5p and Te 5p, and could mix or swap the make-up of the band edges.", "The remaining notes are on the crystal's structure and ground state.", "Without spin–orbit coupling, a narrow gap in r²SCAN+rVV10 of a compound of Sb, Te, Hg or Tl can be too wide as well as too narrow.", "With spin–orbit coupling a gap in r²SCAN+rVV10 is usually too narrow, so it needn't be nearer the real one than the gap without."], "values": {"filled_shells": {"Sn 5s": {"electrons_per_atom": 1.9, "centre_eV": -6.41, "lower_mark_eV": -9.7, "upper_mark_eV": -1.0}, "Sn 5p": {"electrons_per_atom": 2.0, "centre_eV": null, "lower_mark_eV": null, "upper_mark_eV": -1.6}, "Sb 5s": {"electrons_per_atom": 1.9, "centre_eV": -9.29, "lower_mark_eV": -12.7, "upper_mark_eV": -2.5}, "Sb 5p": {"electrons_per_atom": 2.8, "centre_eV": null, "lower_mark_eV": null, "upper_mark_eV": -2.1}, "Te 5s": {"electrons_per_atom": 1.8, "centre_eV": -11.55, "lower_mark_eV": -12.8, "upper_mark_eV": -7.2}, "Te 5p": {"electrons_per_atom": 4.3, "centre_eV": -3.04, "lower_mark_eV": -6.3, "upper_mark_eV": -1.0}}, "shares_within_0.3_eV_of_the_valence_band_top_percent": {"Te 5p": 59, "Sn 5s": 16, "Sb 5p": 7, "Sn 5p": 7, "Sb 5s": 5, "Te 5s": 3, "the rest": 3}, "shares_within_0.3_eV_of_the_conduction_band_bottom_percent": {"Sb 5p": 45, "Sn 5p": 23, "Te 5p": 19, "Te 5s": 8, "the rest": 4}, "shares_of_the_highest_filled_state_percent": {"Te 5p": 64, "Sb 5s": 11, "Sn 5s": 10, "Sb 5p": 6, "Te 5s": 3, "Sn 5p": 2, "the rest": 5}, "shares_of_the_lowest_empty_state_percent": {"Sb 5p": 53, "Sn 5p": 24, "Te 5p": 11, "Te 5s": 8, "the rest": 3}}, "structure": {"cell": {"a": 4.369, "c": 17.587}, "sites": [["Sn", "2d", "1/3", "2/3", 0.1076], ["Sb", "2c", 0, 0, 0.3246], ["Te", "1a", 0, 0, 0], ["Te", "2d", "1/3", "2/3", 0.4179], ["Te", "2d", "1/3", "2/3", 0.7872]], "relaxed_in": "r²SCAN+rVV10", "starting_structure": "a calculated one, made by putting other elements into a structure from the Materials Project or the Crystallography Open Database and relaxing it with the learned potential PET-OMat"}, "ground_state": {"method": "r²SCAN+rVV10", "program": "our DFT code", "energy_above_hull_meV_per_atom": 2, "magnetic_order": "none"}, "notes_on_the_results": {"notes": ["Part of Sn 5p lies far down, among the s bands, which pull its lower mark down to −11.1 eV, and can pull its centre too, which comes out at −4.09 eV, so neither is given as a value.", "Part of Sb 5p lies far down, among the s bands, which pull its lower mark down to −9.4 eV, and can pull its centre too, which comes out at −4.16 eV, so neither is given as a value."]}, "run_times": {"this_property": ["Our DFT code, r²SCAN+rVV10 single point with density of states (9 atoms, 192 k-points, 900-point k-mesh for the density of states): 21 s on 16 vCPUs (AMD EPYC)."]}}